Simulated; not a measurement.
{"formula": "V4C3S", "space_group": "P6_3/mmc", "property": "electric field gradients and quadrupole couplings", "method": {"name": "r²SCAN", "program": "dft", "known_error": "In our tests on 74 crystals, none a known magnet or with a U, 83 quadrupole couplings lay typically 10% from the measured ones, but small ones can be far off, and in four salts with nearly degenerate d orbitals Fe's Mössbauer splittings were mostly 1.6 to 3 times too large."}, "notes": ["The gradients are for atoms at rest. Vzz is the tensor's principal value of largest size. A coupling is the size of eQVzz/h, for the isotope's tabulated quadrupole moment Q (Stone, IAEA, INDC(NDS)-0833, 2021). A site's number counts its element's sites in the structure's order.", "The gradients are those of the magnetic state, whose order, uneven filling of the orbitals or slight distortion can give a site a gradient or an asymmetry that the structure's symmetry forbids. Where it makes a site's atoms differ, the largest is given. An NQR line leaves out the hyperfine field of that order, which would split it.", "The remaining notes are on the crystal's structure and ground state.", "r²SCAN can give a metal moments that are too large, or that the real one lacks, and can choose the wrong order."], "caution": "Some of these results are doubtful; see the notes after them.", "values": {"sites": {"V1": {"Vzz_1e21_V_per_m2": 0.56, "asymmetry": 0.61, "Vzz_axis": "along c", "isotope": "51V", "quadrupole_coupling_size_MHz": 0.708, "highest_NQR_line_MHz": 0.146}, "V2": {"Vzz_1e21_V_per_m2": -0.37, "asymmetry": 0.17, "Vzz_axis": "at 48° to its shortest bond (to C)", "isotope": "51V", "quadrupole_coupling_size_MHz": 0.471, "highest_NQR_line_MHz": 0.101}, "C1": {"Vzz_1e21_V_per_m2": -0.18, "asymmetry": 0.08}, "C2": {"Vzz_1e21_V_per_m2": 0.36, "asymmetry": 0.15}, "S": {"Vzz_1e21_V_per_m2": 2.76, "asymmetry": 0.07, "isotope": "33S", "quadrupole_coupling_size_MHz": 4.63, "highest_NQR_line_MHz": 2.32}}}, "structure": {"cell": {"a": 2.996, "c": 20.655}, "sites": [["V", "4e", 0, 0, 0.1667], ["V", "4f", "1/3", "2/3", 0.0591], ["C", "2a", 0, 0, 0], ["C", "4f", "1/3", "2/3", 0.6156], ["S", "2c", "1/3", "2/3", 0.25]], "relaxed_in": "r²SCAN", "starting_structure": "a calculated one from the Open Quantum Materials Database"}, "ground_state": {"method": "r²SCAN", "program": "dft", "energy_above_hull_meV_per_atom": 114, "magnetic_order": "antiferromagnetic"}, "notes_on_the_results": {"notes": ["At V1, a coarser mesh of k-points changes the gradient by 9%.", "At V2, a coarser mesh of k-points changes the gradient by 10%.", "By Löwdin's projections, V1's d orbitals hold 3.91 electrons, and dxy + dx²−y² − (dxz + dyz)/2 − dz² is +0.02, with z along the axis of Vzz; V2's d orbitals hold 3.76 electrons, and dxy + dx²−y² − (dxz + dyz)/2 − dz² is −0.01, with z along the axis of Vzz. These counts move charge from anions to cations, so they compare only between sites with like neighbours, and to about 0.03 electron. A positive imbalance makes Vzz more positive, but uneven p orbitals, which aren't counted, often outweigh it.", "At C1, C2 and S, a coarser mesh of k-points may change the gradient by up to a quarter, or by 0.04 × 10²¹ V/m² where it is small."]}, "run_times": {"this_property": ["r²SCAN single point with electric field gradients, 2 runs (32 atoms, spin-polarised): 34 s (196 k-points) and 43 s (320 k-points) on 16 vCPUs (AMD EPYC).", "r²SCAN single point (32 atoms, 450 k-points, spin-polarised): 56 s on 16 vCPUs (AMD EPYC).", "Together these used 35 vCPU-minutes."]}}